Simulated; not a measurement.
{"formula": "Lu2In", "space_group": "P6_3/mmc", "property": "surface energy and work function", "of": {"face": "(0 0 0 1)", "termination": "half a plane of Lu, with LuIn at 1.64 Å beneath it as cut"}, "method": {"name": "r²SCAN on a slab", "program": "dft", "known_error": "In our r²SCAN tests on four faces of Fe and Ni, work functions were 0.25 to 1.0 eV too low, and Fe's mean surface energy matched measurement; other magnets' are untested."}, "notes": ["The slab was started in the crystal's magnetic order, and no other was tried at the face.", "The surface stress is rough: in our test on one face of a metal, it went from 0.8 to 1.9 N/m with the mesh and the thickness.", "The cut leaves half of one plane on each side, and a face that ends in a whole plane can have very different values.", "The cut breaks 21.1 Lu–In (3.28 to 3.44 Å) and 16.8 Lu–Lu (3.28 to 3.44 Å) bonds per nm², for the two new faces together.", "The slab is bare and stoichiometric. A learned potential (PET-OMat) chose its cut and starting positions, from which r²SCAN relaxed it. A reconstruction may have been missed, and no other thickness was tried."], "caution": "The crystal's structure or ground state is in some doubt; see the notes after the results.", "structure": {"cell": {"a": 5.237, "c": 6.556}, "sites": [["Lu", "2a", 0, 0, 0], ["Lu", "2c", "1/3", "2/3", 0.25], ["In", "2d", "1/3", "2/3", 0.75]], "relaxed_in": "r²SCAN", "starting_structure": "a calculated one from the Materials Project", "slab": {"atoms": 24, "thickness_A": 13.1, "surface_cell": {"a": 5.24, "b": 9.07, "gamma": 90.0}}}, "values": {"surface_energy_J_per_m2": 1.32, "work_function_eV": 2.99, "tensile_surface_stress_averaged_over_directions_N_per_m": 0.8, "outer_atoms_move_out_from_slab_middle_A": {"Lu": -0.18}}, "ground_state": {"method": "r²SCAN", "program": "dft", "energy_above_hull_meV_per_atom": 0, "magnetic_order": "ferromagnetic", "kind_of_order_is_decided_in_this_method": false}, "notes_on_the_results": {"notes": ["Another cut of this face gives 1.28 J/m², as the mean of its two sides.", "The remaining notes are on the crystal's structure and ground state.", "The magnetic order is undecided, since the lowest states are too close to rank with confidence. DFT often gives a metal weak moments that the real one lacks, so this one's may not be real."]}, "run_times": {"this_property": ["The learned potential PET-OMat, first guess at the structure, which DFT may not use (6 atoms): 7 s on 4 vCPUs (Intel Xeon).", "The learned potential PET-OMat, screening and relaxations of candidate slabs, 3 runs (at most 96 atoms): from 34 s (1 face) to 3.3 min (13 faces) on 16 vCPUs (AMD EPYC), summing to 4.5 min.", "r²SCAN relaxation in a fixed cell, 2 runs (spin-polarised, cell with vacuum): 4.8 min (24 atoms, 24 k-points, 5 steps) and 5.4 min (18 atoms, 42 k-points, 4 steps) on 4 vCPUs.", "r²SCAN relaxation in a fixed cell, 4 runs (spin-polarised, cell with vacuum): from 34 s (12 atoms, 49 k-points, 4 steps) to 12 min (36 atoms, 24 k-points, 7 steps) on 16 vCPUs (AMD EPYC), summing to 20 min.", "r²SCAN single point, 5 runs (spin-polarised): from 40 s (6 atoms, 1,210 k-points) to 14 min (24 atoms, 54 k-points, cell with vacuum) on 4 vCPUs, summing to 27 min.", "r²SCAN single point, 6 runs: from 31 s (12 atoms, 810 k-points) to 10 min (36 atoms, 54 k-points, spin-polarised, cell with vacuum) on 16 vCPUs (AMD EPYC), summing to 17 min.", "Together these used 14 vCPU-hours.", "These runs were for 5 cuts of its faces together."]}}